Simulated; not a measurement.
{"formula": "HfMn12", "space_group": "C2", "property": "electric field gradients and quadrupole couplings", "method": {"name": "r²SCAN", "program": "dft", "known_error": "In our tests on 74 crystals, none a known magnet or with a U, 83 quadrupole couplings lay typically 10% from the measured ones, but small ones can be far off, and in four salts with nearly degenerate d orbitals Fe's Mössbauer splittings were mostly 1.6 to 3 times too large."}, "notes": ["The gradients are for atoms at rest. Vzz is the tensor's principal value of largest size. A coupling is the size of eQVzz/h, for the isotope's tabulated quadrupole moment Q (Stone, IAEA, INDC(NDS)-0833, 2021). A site's number counts its element's sites in the structure's order.", "Spin–orbit coupling is left out, which can move the gradients at and beside Hf. In our tests it moved some heavy elements' by next to nothing, and Bi's in Bi₂Se₃ by over half.", "The gradients are those of the magnetic state, whose order, uneven filling of the orbitals or slight distortion can give a site a gradient or an asymmetry that the structure's symmetry forbids. Where it makes a site's atoms differ, the largest is given. An NQR line leaves out the hyperfine field of that order, which would split it.", "The remaining notes are on the crystal's structure and ground state.", "A non-collinear magnetic order, of which none was calculated, may be lower.", "r²SCAN can give a metal moments that are too large, or that the real one lacks, and can choose the wrong order.", "r²SCAN's large moments on Mn made several metals' volumes over 5% too large in our tests."], "caution": "Some of these results are doubtful; see the notes after them.", "values": {"sites": {"Hf": {"Vzz_1e21_V_per_m2": 3.88, "asymmetry": 0.85, "isotope": "177Hf", "quadrupole_coupling_size_MHz": 316, "highest_NQR_line_MHz": 62.5}, "Mn1": {"Vzz_1e21_V_per_m2": 3.5, "asymmetry": 0.81, "Vzz_axis": "at 88° to its shortest bond (to Mn)", "isotope": "55Mn", "quadrupole_coupling_size_MHz": 27.9, "highest_NQR_line_MHz": 7.61}, "Mn2": {"Vzz_1e21_V_per_m2": -1.7, "asymmetry": 0.52, "Vzz_axis": "at 35° to its shortest bond (to Mn)", "isotope": "55Mn", "quadrupole_coupling_size_MHz": 13.6, "highest_NQR_line_MHz": 3.89}, "Mn3": {"Vzz_1e21_V_per_m2": -1.75, "asymmetry": 0.48, "Vzz_axis": "at 87° to its shortest bond (to Mn)", "isotope": "55Mn", "quadrupole_coupling_size_MHz": 13.9, "highest_NQR_line_MHz": 4.01}, "Mn4": {"Vzz_1e21_V_per_m2": -2.89, "asymmetry": 0.87, "Vzz_axis": "along c", "isotope": "55Mn", "quadrupole_coupling_size_MHz": 23.1, "highest_NQR_line_MHz": 6.23}, "Mn5": {"Vzz_1e21_V_per_m2": -3.62, "asymmetry": 0.11, "Vzz_axis": "at 39° to its shortest bond (to Mn)", "isotope": "55Mn", "quadrupole_coupling_size_MHz": 28.9, "highest_NQR_line_MHz": 8.64}, "Mn6": {"Vzz_1e21_V_per_m2": -2.57, "asymmetry": 0.66, "Vzz_axis": "at 27° to its shortest bond (to Mn)", "isotope": "55Mn", "quadrupole_coupling_size_MHz": 20.5, "highest_NQR_line_MHz": 5.73}}}, "structure": {"cell": {"a": 12.37, "b": 4.912, "c": 8.822, "beta": 134.24}, "sites": [["Hf", "2a", 0, 0, 0], ["Mn", "4c", 0.001, 0.5056, 0.2055], ["Mn", "4c", 0.0023, 0.0097, 0.3563], ["Mn", "4c", 0.1439, 0.5364, 0.6447], ["Mn", "4c", 0.216, 0.5423, 0.2176], ["Mn", "4c", 0.2436, 0.8243, 0.9982], ["Mn", "4c", 0.2455, 0.7807, 0.4955]], "relaxed_in": "r²SCAN", "starting_structure": "a calculated one from the Alexandria database"}, "ground_state": {"method": "r²SCAN", "program": "dft", "energy_above_hull_meV_per_atom": 70, "magnetic_order": "antiferromagnetic", "kind_of_order_is_decided_in_this_method": false}, "notes_on_the_results": {"notes": ["By Löwdin's projections, Mn1's d orbitals hold 5.64 electrons, and dxy + dx²−y² − (dxz + dyz)/2 − dz² is +0.07, with z along the axis of Vzz; Mn4's d orbitals hold 5.67 electrons, and dxy + dx²−y² − (dxz + dyz)/2 − dz² is −0.05, with z along the axis of Vzz; Mn5's d orbitals hold 5.72 electrons, and dxy + dx²−y² − (dxz + dyz)/2 − dz² is −0.06, with z along the axis of Vzz. These counts move charge from anions to cations, so they compare only between sites with like neighbours, and to about 0.03 electron. A positive imbalance makes Vzz more positive, but uneven p orbitals, which aren't counted, often outweigh it.", "At Hf, a coarser mesh of k-points may change the gradient by up to a quarter, or by 0.04 × 10²¹ V/m² where it is small.", "Where the asymmetry is near 1, Vzz's sign and axis say little.", "The remaining notes are on the crystal's structure and ground state.", "The crystal's relaxation began in space group I4/mmm with 13 atoms in the primitive cell, and didn't keep that symmetry.", "The magnetic order is undecided, since the lowest states are too close to rank with confidence."]}, "run_times": {"this_property": ["r²SCAN single point with electric field gradients, 2 runs (13 atoms, spin-polarised): 3.4 min (500 k-points) and 5.9 min (1,080 k-points) on 16 vCPUs (AMD EPYC).", "r²SCAN single point (13 atoms, 500 k-points, spin-polarised): 4.0 min on 16 vCPUs (AMD EPYC).", "Together these used 3.5 vCPU-hours."]}}